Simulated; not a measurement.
{"step": "CCHCC(O)CH2CH2CC* → CCCH2CH2CO* + CCHC*", "face": "Ir(100)", "about": "Part of a network of reactions for the thermal atomic layer deposition of Ir on itself. The slab was cut from the crystal at rev-vdW-DF2's lattice (a = 3.859 Å), and is 7.7 Å thick, with its lowest 60% of atoms held. In rev-vdW-DF2 its surface energy is 22% above that of the lowest face that was tried, (111). In rev-vdW-DF2's tests of this slab with Cl, CO and an adatom, a finer k-mesh than the energies' moved an energy of adsorption by up to 0.009 eV (0.5%), a wider cell (where the site was the same) by 0.02 eV (0.9%), and more held layers by 0.06 eV (3.3%), where the percentages are of those energies' mean size. This face is as it was cut. A real clean Ir(100) takes on a denser, nearly hexagonal top layer, which many adsorbates undo, and which wasn't calculated.", "method": "Plane-wave PAW DFT in our DFT code. rev-vdW-DF2 made the structures and vibrations, from starts that learned potentials proposed, and r²SCAN+rVV10, optB88-vdW and RPBE are single points on those structures. optB88-vdW is close kin to rev-vdW-DF2, so their agreement shows little, and RPBE has no dispersion, so it binds large fragments too weakly. A star marks what is adsorbed. Each fragment is alone in its cell on a clean face, where a film that grows is crowded and rough. Energies are electronic, with no zero-point energy unless they say so. The slab is Ir80, with its lowest 48 atoms held, in a cell of 1.19 nm² by 25 Å, with a dipole correction. Its k-mesh is 2×2 shifted for structures and 3×3 shifted for energies, which are extrapolated from a Gaussian smearing of 0.2 eV. Each energy had a search for lower electronic states. rev-vdW-DF2's also tested for a magnet, and the other methods have spin only where it found one. Wavenumbers are with the slab held still, so by the reduced mass the stretch of a bond to one of its atoms is too low, by up to about half where that atom is much the lighter. Reactants and products are each at their lowest found, and apart, from runs that aren't among those timed here. Atoms count as bonded within 1.22 times the sum of their covalent radii plus 0.1 Å, and hollows of different stacking aren't told apart.", "search": "The learned potential PET-MAD began 18 scans and 40 guesses with the bonds half made, and refined the lowest, which it also tried at 24 other places. Another learned potential climbed from 32 copies of the lowest tops. DFT tried 2 of the lowest paths, and a lower one may exist. Moves between sites and conformers are taken to be faster than the step. One calculator jumped between all these structures, which is the likely cause of any warning on its trajectory's energy.", "known_errors": ["Against 15 barriers of small molecules on Ru, Rh, Ir and NiAl, derived from measurements (three are those of functionals that match molecular beams, one of them RPBE), the mean absolute error was 0.41 eV (46% of the mean size) in rev-vdW-DF2, 0.50 (55%) in r²SCAN+rVV10, 0.35 (39%) in optB88-vdW and 0.16 (18%) in RPBE. On average rev-vdW-DF2 put the 7 from the gas 0.56 eV (77%) too low, the 5 splittings on the surface 0.29 eV (31%) too low and the 3 recombinations 0.28 eV (22%) too high. In rev-vdW-DF2, 29 differences between them of over 0.2 eV (0.87 on average) were 58% off, and 86% had the right sign. So rev-vdW-DF2 missed our pass mark (0.2 eV and 25%, with differences under 50% off and 85% right in sign). RPBE met it. Trends between faces are barely tested. No measured case had a halogen, a precursor or a large ligand, or was on Mo or a silicide.", "A random 162 steps were searched again on PET-MAD alone, about three times as hard and from another seed. In rev-vdW-DF2 its top was over 0.1 eV lower (about 14% of a typical barrier) in 24, and that much higher in 11. Only 10 of the lower ones were converged saddles that lead to the products, and those were at most 0.5 eV lower.", "As a test of the program alone, VASP made r²SCAN+rVV10 single points on the same structures for 1099 steps of smaller fragments without spin. Its barriers differed from our DFT code's by a mean 0.004 eV (0.6% of their mean size), and by at most 0.03."], "outcome": "The top is a saddle that was converged on DFT's forces, with a negative curvature along its mode. DFT relaxations from its two sides gave the structures before and after it. Those could stop at 0.05 eV/Å, so either may be a shelf and no true minimum.", "top_above_the_reactants_eV": {"rev-vdW-DF2": 1.04, "r²SCAN+rVV10": 1.05, "optB88-vdW": 1.0, "RPBE": 1.01, "range": "0.05 eV, 5% of their mean size (0.05 eV without RPBE)"}, "reaction_energy_eV": {"rev-vdW-DF2": 0.28, "r²SCAN+rVV10": 0.17, "optB88-vdW": 0.25, "RPBE": 0.29, "range": "0.12 eV, 48% of their mean size (0.11 eV without RPBE)", "signs": "agree"}, "rates": {"about": "By transition-state theory, at kT/h over the highest in free energy of the top and the two sides, with no tunnelling, diffusion or count of equivalent paths. Where two fragments meet, a constant is per site, and is to be multiplied by both coverages. The adsorbate's atoms vibrate harmonically on a rigid slab, with imaginary modes and those under 50 cm⁻¹ raised to that, which understates the entropy of what is loosely bound.", "°C": [200, 300, 400], "forward": {"rev-vdW-DF2_zero_point_change_to_the_top_eV": -0.07, "rev-vdW-DF2_prefactor_over_the_top_at_300_°C_per_s": "1.6e+13", "log10_rate_constant_per_s": {"rev-vdW-DF2": [2.8, 4.6, 6.0], "r²SCAN+rVV10": [2.7, 4.6, 6.0], "optB88-vdW": [3.2, 5.0, 6.3], "RPBE": [3.1, 4.9, 6.2], "range": [0.5, 0.4, 0.3], "range_without_RPBE": [0.5, 0.4, 0.3]}}, "backward": {"rev-vdW-DF2_zero_point_change_to_the_top_eV": 0.0, "rev-vdW-DF2_prefactor_over_the_top_at_300_°C_per_s": "5.6e+12", "log10_rate_constant_per_s": {"rev-vdW-DF2": [4.6, 6.0, 7.0], "r²SCAN+rVV10": [3.3, 5.0, 6.2], "optB88-vdW": [4.7, 6.1, 7.1], "RPBE": [5.0, 6.4, 7.3], "range": [1.7, 1.4, 1.1], "range_without_RPBE": [1.4, 1.1, 0.9]}}}, "in_rev-vdW-DF2": {"apart": {"CCHCC(O)CH2CH2CC*": "C to 2 Ir (×4); C to 1 Ir (×2); O to 1 Ir", "CCHC*": "C to 2 Ir (×2)", "CCCH2CH2CO*": "C to 2 Ir (×3); O to 2 Ir"}, "along_the_path": {"before": {"eV_against_the_top_on_the_structures_mesh": -0.95, "parting_C9–C11_Å": 1.5, "bonded": "C to 2 Ir (×4); C to 1 Ir (×2); O to 1 Ir"}, "top": {"eV_against_the_top_on_the_structures_mesh": 0.0, "parting_C9–C11_Å": 2.17, "bonded": "C to 2 Ir (×4); C to 1 Ir (×2); O to 1 Ir"}, "after": {"eV_against_the_top_on_the_structures_mesh": -0.49, "parting_C9–C11_Å": 3.1, "bonded": "C to 2 Ir (×4); C to 1 Ir; O to 1 Ir"}}, "at_the_top": {"bonds_to_the_slab_Å": {"C1–Ir(s)": [2.0, 2.0], "C2–Ir(s)": [2.06, 2.14], "C9–Ir(s)": [2.07], "O10–Ir(s)": [2.06], "C11–Ir(s)": [1.98, 2.08], "C12–Ir(s)": [2.41], "C14–Ir(s)": [1.93, 1.96]}, "own_bonds_Å": {"C1–C2": 1.42, "C2–C3": 1.5, "C3–C6": 1.53, "C6–C9": 1.52, "C9–O10": 1.29, "C11–C12": 1.41, "C12–C14": 1.45}, "bader_charge_e": -1.25, "bader_charges_e": {"C1": -0.32, "C2": -0.23, "C3": 0.08, "C6": 0.04, "C9": 0.63, "O10": -1.01, "C11": -0.31, "C12": -0.06, "C14": -0.3}, "work_function_eV": {"clean": 5.81, "with_it": 4.88}, "d_band_centre_of_the_bonded_atoms_when_clean_eV": -2.02, "largest_move_of_a_slab_atom_Å": 0.22, "wavenumbers_cm-1": "441i 124 171 184 228 261 270 318 365 388 391 425 426 450 497 530 542 570 608 628 757 772 872 937 985 1011 1085 1133 1149 1165 1232 1255 1284 1307 1311 1399 1418 2932 2947 2979 2993 3060", "structure_Å": "C1 0.00 0.00 1.20; C2 -0.07 -1.35 1.61; C3 0.12 -2.06 2.92; H4 -0.30 -3.08 2.82; H5 -0.44 -1.55 3.73; C6 1.62 -2.12 3.24; H7 1.86 -2.92 3.97; H8 1.96 -1.17 3.68; C9 2.44 -2.28 1.97; O10 3.67 -1.92 2.02; C11 2.83 -4.36 1.48; C12 2.26 -5.52 2.05; H13 1.58 -5.55 2.91; C14 2.71 -6.72 1.37; Ir(s) -1.35 0.95 0.08; Ir(s) 1.38 0.93 0.09; Ir(s) -1.34 -1.83 0.05; Ir(s) 1.47 -1.82 0.20; Ir(s) 4.20 -1.73 0.04; Ir(s) 1.30 -4.50 0.09; Ir(s) 4.21 -4.47 0.06; Ir(s) 1.35 -7.30 0.09; Ir(s) 4.13 -7.21 0.14"}}, "run_times": ["a search for a fragment's poses with the learned potential PET-MAD (94 atoms): 1,113 s on 16 vCPUs (Intel Xeon).", "a search for a step's saddles with the learned potential PET-MAD (94 atoms): 535 s on 16 vCPUs (AMD EPYC).", "rev-vdW-DF2 search for a saddle and its ends in our DFT code, with the learned potential PET-MAD choosing the steps (94 atoms): 984 s on 16 vCPUs (Intel Xeon).", "rev-vdW-DF2 relaxation of a slab in our DFT code (80 atoms): 58 s on 16 vCPUs (Intel Xeon).", "rev-vdW-DF2 single point on a slab in our DFT code, with a search for lower electronic states, 3 runs (80 to 94 atoms): 29 to 641 s each on 16 vCPUs (AMD EPYC).", "r²SCAN+rVV10 single point on a slab in our DFT code, with a search for lower electronic states, 2 runs (80 to 94 atoms): 193 to 266 s each on 16 vCPUs (AMD EPYC).", "optB88-vdW single point on a slab in our DFT code, with a search for lower electronic states, 2 runs (80 to 94 atoms): 49 to 229 s each on 16 vCPUs (AMD EPYC, Intel Xeon).", "RPBE single point on a slab in our DFT code, with a search for lower electronic states, 2 runs (80 to 94 atoms): 56 to 78 s each on 16 vCPUs (AMD EPYC).", "searches for saddles and their ends with a learned potential, and not DFT (94 atoms): 19 s on one shared H100.", "rev-vdW-DF2 force constants of an adsorbate by finite differences in our DFT code, 3 runs (94 atoms): 547 to 1,240 s each on 16 vCPUs (AMD EPYC, Intel Xeon)."]}